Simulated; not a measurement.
{"formula": "Y2H4Se", "space_group": "R-3m", "property": "effective masses", "method": {"name": "r²SCAN without spin–orbit coupling or phonons, as the bare bands' conductivity masses, averaged over each edge's carriers at 300 K", "program": "The DFT code and BoltzTraP2 26.3.1", "known_error": "In our tests against HSE06 with spin–orbit coupling, r²SCAN's mean masses were 8% off for the electrons of 12 semiconductors and 13% off for the holes of nine, which were mostly too light."}, "notes": ["A carrier's mass is the harmonic mean over directions.", "The distance to the next band is the least at one k-point, among the states within 0.1 eV of the edge.", "Coordinates of k are in the reciprocal axes of the conventional cell.", "The remaining notes are on the crystal's structure and ground state.", "The gap in r²SCAN is typically 20 to 30% too narrow, by our tests."], "structure": {"cell": {"a": 3.765, "c": 21.513}, "sites": [["Y", "6c", 0, 0, 0.2411], ["H", "6c", 0, 0, 0.1377], ["H", "6c", 0, 0, 0.4337], ["Se", "3a", 0, 0, 0]], "relaxed_in": "r²SCAN", "starting_structure": "a calculated one from the Alexandria database"}, "values": {"electron_mass_mₑ": 0.58, "electron_masses_by_direction_mₑ": {"in the ab plane": 0.68, "along c": 0.45}, "electron_density_of_states_mass_mₑ": 1.9, "effective_density_of_conduction_states_at_300_K_per_cm3": 6.8e+19, "conduction_bottom_at": "near k = (0.15, 0.15, 0)", "distance_to_the_next_conduction_band_eV": 0.96, "hole_mass_mₑ": 0.17, "hole_masses_by_direction_mₑ": {"in the ab plane": 0.12, "along c": 1.8}, "hole_density_of_states_mass_mₑ": 0.27, "effective_density_of_valence_states_at_300_K_per_cm3": 3.4e+18, "valence_top_at": "Γ", "distance_to_the_next_valence_band_eV": 1.59}, "ground_state": {"method": "r²SCAN", "program": "dft", "energy_above_hull_meV_per_atom": 0, "magnetic_order": "none"}, "run_times": {"this_property": ["r²SCAN single point with band energies, 6 runs (7 atoms, 108 k-points): from 5 s (bands at 67 k-points) to 9 s (bands at 80 k-points) on 4 vCPUs, summing to 44 s.", "BoltzTraP2, band interpolation and Boltzmann transport (7 atoms, 3 bands, 658 irreducible k-points): 44 s on 4 vCPUs (AMD EPYC).", "Together these used 5.9 vCPU-minutes."]}}